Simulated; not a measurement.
{"formula": "Pd3Au2Sb2", "space_group": "C2/m", "property": "Mössbauer parameters", "of": {"nucleus": "121Sb"}, "method": {"name": "r²SCAN", "program": "dft", "known_error": "In our tests its isomer shifts missed 16 measured ones by 0.5 mm/s on average, and its quadrupole couplings missed 83 measured ones of various elements, three of them Sb's, by 10% in the median."}, "notes": ["The parameters are for atoms at rest. Velocities are for the γ ray of 37.13 keV. The coupling is eQVzz, for the ground level's tabulated quadrupole moment Q of −543 mb (Stone, IAEA, INDC(NDS)-0833, 2021).", "The isomer shift is against InSb, from the density at the nucleus by a straight line that is fitted to the measured shifts of 16 sites. In our tests that line put InSb itself at +0.47 mm/s, and not at zero. How well it ranks similar crystals hasn't been tested.", "Spin–orbit coupling is left out, which can move the gradients at and beside Au and Sb. In our tests it moved some heavy elements' by next to nothing, and Bi's in Bi₂Se₃ by over half."], "structure": {"cell": {"a": 8.37, "b": 4.408, "c": 7.254, "beta": 107.59}, "sites": [["Pd", "2a", 0, 0, 0], ["Pd", "4i", 0.2718, 0, 0.8266], ["Au", "4i", 0.1402, 0, 0.4167], ["Sb", "4i", 0.4181, 0, 0.2164]], "relaxed_in": "r²SCAN", "starting_structure": "a calculated one from the Alexandria database"}, "values": {"sites": {"Sb": {"isomer_shift_mm_per_s": -1.11, "quadrupole_coupling_mm_per_s": 2.14, "Vzz_1e21_V_per_m2": -4.89, "asymmetry": 0.35, "Vzz_axis": "along b"}}}, "ground_state": {"method": "r²SCAN", "program": "dft", "energy_above_hull_meV_per_atom": 84, "magnetic_order": "none"}, "notes_on_the_results": {"notes": ["By Löwdin's projections, Sb's valence shell holds 1.72 s and 3.36 p electrons, of which the p orbital along the axis of Vzz holds 1.15 electrons, and the two across it 1.10 each on average. These counts move charge from anions to cations, so they compare only between sites with like neighbours, and to about 0.03 electron. In our tests an imbalance of under 0.2 electron followed the gradient poorly. In a few test crystals an s electron was worth about −19 mm/s of shift, and a p electron +1.", "The remaining notes are on the crystal's structure and ground state.", "The crystal's relaxation began in space group P-1 with 7 atoms in the primitive cell, and ended within 0.03 Å of the higher symmetry of space group C2/m."]}, "run_times": {"this_property": ["r²SCAN single point with electric field gradients, 2 runs (7 atoms): 27 s (1,680 k-points) and 52 s (3,366 k-points) on 16 vCPUs (AMD EPYC).", "r²SCAN single point (7 atoms, 792 k-points): 28 s on 16 vCPUs (AMD EPYC).", "Together these used 29 vCPU-minutes."]}}